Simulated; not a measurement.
{"formula": "Zr4RuN2", "space_group": "Cmcm", "property": "optical response and colour of a metal", "method": {"name": "r²SCAN", "program": "dft", "known_error": "In our tests on 21 metals, its reflectance near 633 nm missed the measured one by 4 percentage points in the median, but by 19 to 28 in copper, TiN and AuAl₂, and in an earlier test by 38 in VN."}, "notes": ["The spectrum is that of independent particles, without local fields or spin–orbit coupling. The free electrons' damping isn't calculated, but taken as 0.1 eV. The transitions between bands are smeared by 0.1 eV, and their lifetimes, which would smooth peaks and dips, are left out.", "A reflectance is a flat surface's at normal incidence, and the colour is that of its mirror reflection in daylight. They and ε are means over polarisations. The film is free-standing and has that mean ε, and the sunlight is AM1.5G. The sphere is far smaller than the wavelength, and a value for a range is a mean over photon energy.", "The lowest plasmon is taken as the first energy at which ε₁ rises through zero with an ε₂ under 2, or under 5 if that zero is sharp. The strongest peak of energy loss can lie far higher. Over 8 eV ε₁ often grazes zero, so the plasmon can be many eV wide, and another zero could have counted. Its energy hasn't been tested against measurement."], "values": {"unscreened_plasma_energy_of_free_electrons_eV": 3.15, "least_unscreened_plasma_energy_over_polarisations_eV": 2.63, "polarisation_of_plasmon_and_onset": "along a", "lowest_plasmon_eV": 13.84, "interband_onset_eV": null, "reflectance_percent": {"450 nm": 45, "550 nm": 49, "633 nm": 54, "650 nm": 56}, "permittivity_at_633_nm": {"ε1": -1.6, "ε2": 18}, "interband_ε2": {"0.5 eV": 48, "0.75 eV": 41, "1 eV": 34, "1.25 eV": 29, "1.5 eV": 28, "2 eV": 17, "3 eV": 13, "5 eV": 11}, "plasmonic_quality_−ε1/ε2_at_633_nm": 0.09, "colour_CIELAB": {"L*": 76, "a*": 1, "b*": 5, "C*": 5}, "sunlight_absorbed_by_an_opaque_piece_percent": 45, "daylight_through_a_10_nm_film_percent": 28, "width_of_hyperbolic_range_eV": 0.0, "absorption_of_a_small_sphere_in_water_um2_per_um3": {"400 to 700 nm": 16, "700 to 1350 nm": 4.8}, "mean_interband_ε2_from_800_to_2500_nm": 35}, "structure": {"cell": {"a": 3.295, "b": 11.168, "c": 11.819}, "sites": [["Zr", "4a", 0, 0, 0], ["Zr", "4c", 0, 0.4277, 0.25], ["Zr", "8f", 0, 0.2681, 0.6083], ["Ru", "4c", 0, 0.1085, 0.25], ["N", "8f", 0, 0.3671, 0.0583]], "relaxed_in": "r²SCAN", "starting_structure": "a calculated one from the Alexandria database"}, "ground_state": {"method": "r²SCAN", "program": "dft", "energy_above_hull_meV_per_atom": 54, "magnetic_order": "none"}, "notes_on_the_results": {"notes": ["The free electrons' plasma energy is 3.15 eV (3.9 along a, 2.8 along b and 2.6 along c). The plasmon is given for light polarised along a, where the crystal conducts best. That polarisation's ε₁ first rises through zero at 1.15 eV, but with an ε₂ of 31 that is too damped to count as a plasmon. The lowest zero that is sharp, or has little loss, is the plasmon at 13.84 eV.", "For light polarised along a, the ε₂ of the transitions between bands is already over 1 at 0.3 eV, the lowest energy that is looked at, so no onset is given. A clear window, in which it stays under 1 just above the plasmon, is looked for only where the plasmon lies under 5 eV.", "At 633 nm, by axis, ε is −8.6 + 17i along a, −0.71 + 19i along b and 4.6 + 16i along c. Depending on the polarisation, it reflects 63% along a, 54% along b and 47% along c, a contrast of 16 points.", "The absorption of a small sphere of it in water has no strong, clear peak between 0.5 and 5 eV, but rises to 41 μm² per μm³ by 5 eV. The sphere's plasmon needs ε₁ near −3.5 and a small ε₂.", "From 0.49 eV to 2.94 eV, ε₁ is negative for one polarisation and positive for another, and that is the widest of several such stretches. But to count as hyperbolic it has to be larger in size than ε₂ in both, and no such range is 0.05 eV wide. Within that stretch it comes nearest at 0.65 eV, where ε is −24 + 58i along a, 15 + 48i along b and 11 + 27i along c."]}, "run_times": {"this_property": ["r²SCAN single point with independent-particle optics (14 atoms, 324 k-points, 192 bands, k·p interpolation between the k-points): 3.4 min on 4 vCPUs (AMD EPYC)."]}}